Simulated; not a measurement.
{"formula": "Al", "space_group": "Fm-3m", "property": "dilute substitutional solute", "of": {"solute": "Mo"}, "method": {"name": "r²SCAN supercell, relaxed in a fixed cell and corrected for its strain", "program": "dft", "known_error": "In pure non-magnetic metals, plain r²SCAN missed 22 measured heats of solution by 0.13 eV on average and up to 0.5, 32 changes of volume by 0.6 Å³ and up to 3.8, with transition metals' the worst, and 18 bindings with a vacancy by 0.07 eV and up to 0.2, and all three heats at saturation were 0.3 to 0.7 eV too high."}, "notes": ["One atom of Mo took the place of one of Al in a supercell of 48 atoms that repeats every 9.8 Å, and the atoms were relaxed in the fixed cell.", "No site between the atoms was calculated. Each relaxation kept its starting symmetry, so a lower form with less would have been missed. Zero-point motion and the entropy of vibrations are left out."], "caution": "The crystal's structure or ground state is in some doubt; see the notes after the results.", "values": {"replaces": "Al", "heat_of_solution_from_its_element_eV": -0.86, "heat_of_solution_at_saturation_eV": 0.74, "change_of_volume_Å3_per_solute_atom": -2.8, "strongest_binding_with_a_neighbouring_vacancy_eV": -0.28}, "structure": {"cell": {"a": 3.993}, "sites": [["Al", "4a", 0, 0, 0]], "relaxed_in": "r²SCAN", "starting_structure": "a measured one from the Crystallography Open Database"}, "ground_state": {"method": "r²SCAN", "program": "dft", "energy_above_hull_meV_per_atom": 0, "magnetic_order": "none"}, "notes_on_the_results": {"notes": ["Its heat of solution is −0.86 eV, counted from bcc Mo (space group Im-3m), so dissolving it gives off heat. At saturation the heat is 0.74 eV, with a chemical potential, counted from the element at 0 K, of −1.60 eV for Mo, in equilibrium with solid MoAl₅ from the Materials Project. The higher that is, the less dissolves.", "Relaxing moves the nearest atoms: 12 Al by 0.05 Å inwards on average. By the cell's stress and the host's bulk modulus, each atom of Mo would shrink the crystal by 2.8 Å³, or 18% of a mean atom's volume. The Mo has next to no moment.", "Its binding energy with a vacancy of Al at 2.82 Å is −0.28 eV, so they repel. There the Mo moves 0.11 Å away from the empty site. That is counted from the solute and the vacancy in cells of their own, with every cell corrected for its strain.", "The remaining notes are on the crystal's structure and ground state.", "Learned potentials relaxed some other structures of this formula and put them higher, and DFT didn't calculate them, so one may still be lower."]}, "run_times": {"this_property": ["Choice of a supercell: 5 s on 16 vCPUs (Intel Xeon).", "r²SCAN single point, 3 runs (1 atom, 10,080 k-points): 21 to 46 s each on 4 vCPUs (Intel Xeon), summing to 1.8 min.", "r²SCAN single point, 5 runs: from 26 s (48 atoms, 3×3×3 k-mesh, spin-polarised) to 1.7 min (47 atoms, 210 k-points) on 16 vCPUs, summing to 4.8 min.", "r²SCAN relaxation in a fixed cell, 6 runs (3×3×3 k-mesh): from 11 s to 23 s (both of those: 48 atoms, 4 steps) on 16 vCPUs, summing to 95 s.", "Together these used 1.8 vCPU-hours.", "Its runs, timed or not, include those on the perfect crystal, but not any shared ones behind its elements' energies and its competing phases."]}}